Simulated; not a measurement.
{"formula": "WTe2", "space_group": "Pmn2_1", "property": "dilute substitutional solute", "of": {"solute": "Al"}, "method": {"name": "r²SCAN+rVV10 supercell, relaxed in a fixed cell and corrected for its strain", "program": "dft", "known_error": "In pure non-magnetic metals, plain r²SCAN missed 22 measured heats of solution by 0.13 eV on average and up to 0.5, 32 changes of volume by 0.6 Å³ and up to 3.8, with transition metals' the worst, and 18 bindings with a vacancy by 0.07 eV and up to 0.2, and all three heats at saturation were 0.3 to 0.7 eV too high; no compound was checked."}, "notes": ["One atom of Al took the place of one of W or Te in a supercell of 48 atoms that repeats every 9.4 Å, and the atoms were relaxed in the fixed cell. Each of six unlike sites was calculated.", "No site between the atoms was calculated. Each relaxation kept its starting symmetry, so a lower form with less would have been missed. Zero-point motion and the entropy of vibrations are left out.", "An element's sites are numbered in the order in which the structure lists them.", "The values leave out spin–orbit coupling."], "caution": "Some of these results are doubtful; see the notes after them.", "values": {"replaces": "W", "site": ["W", "2a", 0, 0.0565, 0], "heat_of_solution_from_its_element_eV": 0.41, "chemical_potential_of_the_replaced_atom_for_that_heat_from_its_element_eV": -0.34, "heat_of_solution_at_saturation_eV": 1.73, "change_of_volume_Å3_per_solute_atom": 8.9}, "structure": {"cell": {"a": 3.5, "b": 6.278, "c": 14.383}, "sites": [["W", "2a", 0, 0.0565, 0], ["W", "2a", 0, 0.5882, 0.4853], ["Te", "2a", 0, 0.1921, 0.3914], ["Te", "2a", 0, 0.3144, 0.8481], ["Te", "2a", 0, 0.6603, 0.0938], ["Te", "2a", 0, 0.8453, 0.6371]], "relaxed_in": "r²SCAN+rVV10", "starting_structure": "a calculated one from the Materials Project"}, "ground_state": {"method": "r²SCAN+rVV10", "program": "dft", "energy_above_hull_meV_per_atom": 0, "magnetic_order": "none"}, "notes_on_the_results": {"notes": ["Its heat of solution on W1 is 0.41 eV, counted from fcc Al (space group Fm-3m). That is for the growth of the host that favours the solute most, with a chemical potential, counted from the element at 0 K, of −0.34 eV for W, in equilibrium with elemental Te. It would be 0.42 eV on W2, 1.11 eV on Te3, 1.12 eV on Te1, 2.33 eV on Te4 and 2.33 eV on Te2, in the growth that favours each. So those differences aren't site preferences. In a growth in which the host is poorest in W, the Al prefers the site of W1 to that of Te3 by 0.88 eV. In a growth in which the host is poorest in Te, the Al prefers the site of W1 to that of Te3 by 0.37 eV. At saturation the heat on W1 is 1.73 eV, with chemical potentials, counted from the elements at 0 K, of −1.27 eV for Al and −0.29 eV for W, in equilibrium with solid Al₂Te₃ from the Materials Project and solid Al₂Te₅ from the Materials Project. The higher that is, the less dissolves.", "Relaxing moves the nearest atoms: 6 Te by between 0.24 Å inwards and 0.31 Å outwards; 2 W by 0.14 Å outwards on average. By the cell's stress and the host's bulk modulus, each atom of Al would swell the crystal by 8.9 Å³, or 34% of a mean atom's volume. For the fixed cell's strain, 0.01 eV has been taken off its energy there. No moment was put on the solute.", "Only the neutral solute was calculated. The host's bands only touch or overlap slightly, so the real crystal may have a gap, and a charged solute may then cost less.", "The remaining notes are on the crystal's structure and ground state.", "The ground state's bands, in r²SCAN+rVV10, touch or overlap only slightly, and that functional can close a real gap."]}, "run_times": {"this_property": ["Choice of a supercell: 2 s on 16 vCPUs (AMD EPYC).", "r²SCAN+rVV10 single point, 18 runs: from 22 s (12 atoms, 432 k-points) to 3.3 min (48 atoms, 108 k-points) on 16 vCPUs (AMD EPYC), summing to 28 min.", "r²SCAN+rVV10 relaxation in a fixed cell, 12 runs (48 atoms, 16 k-points): from 45 s (5 steps) to 2.4 min (9 steps) on 16 vCPUs (AMD EPYC), summing to 15 min.", "Together these used 12 vCPU-hours.", "Its runs, timed or not, include those on the perfect crystal, but not any shared ones behind its elements' energies and its competing phases."]}}